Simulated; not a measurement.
{"formula": "ScNbO4", "space_group": "C2/c", "property": "effective masses", "method": {"name": "r²SCAN without spin–orbit coupling or phonons, as the bare bands' conductivity masses, averaged over each edge's carriers at 300 K", "program": "The DFT code and BoltzTraP2 26.3.1", "known_error": "In our tests against HSE06 with spin–orbit coupling, r²SCAN's mean masses were 8% off for the electrons of 12 semiconductors and 13% off for the holes of nine, which were mostly too light."}, "notes": ["A carrier's mass is the harmonic mean over directions.", "The distance to the next band is the least at one k-point, among the states within 0.1 eV of the edge.", "Coordinates of k are in the reciprocal axes of the conventional cell.", "The remaining notes are on the crystal's structure and ground state.", "In a wide-gap oxide of Ti, V, Nb, Ta, Mo or W, the gap in r²SCAN is typically 0 to 15% below the measured edge of absorption, by our tests."], "values": {"electron_mass_mₑ": 1.9, "electron_masses_by_direction_mₑ": {"at 12° from c": 1.2, "at 12° from the normal to the bc plane": 1.6, "along b": 10}, "electron_density_of_states_mass_mₑ": 3.6, "effective_density_of_conduction_states_at_300_K_per_cm3": 1.7e+20, "conduction_bottom_at": "near k = (0.09, 0.01, 0.42)", "distance_to_the_next_conduction_band_eV": 0.0, "hole_mass_mₑ": 3.0, "hole_masses_by_direction_mₑ": {"at 16° from the normal to the bc plane": 1.6, "at 16° from c": 3.1, "along b": 17}, "hole_density_of_states_mass_mₑ": 6.6, "effective_density_of_valence_states_at_300_K_per_cm3": 4.3e+20, "valence_top_at": "Γ", "distance_to_the_next_valence_band_eV": 0.1}, "structure": {"cell": {"a": 6.861, "b": 10.555, "c": 4.954, "beta": 132.81}, "sites": [["Sc", "4e", 0, 0.1283, 0.25], ["Nb", "4e", 0, 0.6125, 0.25], ["O", "8f", 0.1824, 0.2865, 0.6753], ["O", "8f", 0.2463, 0.0332, 0.7766]], "relaxed_in": "r²SCAN", "starting_structure": "a calculated one from the Open Quantum Materials Database"}, "ground_state": {"method": "r²SCAN", "program": "dft", "energy_above_hull_meV_per_atom": 29, "magnetic_order": "none"}, "notes_on_the_results": {"notes": ["The remaining notes are on the crystal's structure and ground state.", "The crystal lies 29 meV per atom above another structure of this formula, one from the Materials Project in space group P2/c."]}, "run_times": {"this_property": ["r²SCAN single point with band energies, 2 runs (12 atoms, 75 k-points): 7 s (bands at 2 k-points) and 14 s (bands at 124 k-points) on 4 vCPUs (AMD EPYC).", "r²SCAN single point with band energies, 4 runs (12 atoms, 75 k-points): from 13 s (bands at 290 k-points) to 14 s (bands at 320 k-points) on 16 vCPUs (AMD EPYC), summing to 53 s.", "BoltzTraP2, band interpolation and Boltzmann transport (12 atoms, 7 bands, 632 irreducible k-points): 11 s on 4 vCPUs (Intel Xeon).", "Together these used 16 vCPU-minutes."]}}